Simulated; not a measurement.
{"formula": "Sr4ZrTi3O12", "space_group": "Pmmm", "property": "orbital make-up of the electronic states", "method": {"name": "r²SCAN, with Löwdin's projections of the states", "program": "our DFT code", "known_error": "In our tests on 61 crystals, our DFT code and VASP agreed within 0.05 eV on a centre and 1 point on a share nine times in ten, but another choice of orbitals often changes a share by 10 to 60% of itself, and typically moves a centre by 0.1 eV, or by 0.3 for an early metal's d and 0.7 for a metal's p."}, "notes": ["Our DFT code projects the states on free atoms' orbitals, made orthogonal by Löwdin's method, and our own script averages over energy, so counts and shares are approximate.", "A shell's centre is the mean energy of the middle 80% of its filled states, over all its element's atoms, and its marks are the means around their 10% and 90% points. Its count includes its share of the bonds, so a formally empty shell has one too.", "What a shell has below the lowest energy that is counted, as in the 2s bands of N, O and F, is left out, so its count can be short.", "Energies are from the valence-band top, and states are counted down to −12 eV. A shell may have gaps between its marks, so its centre is a mean and needn't be a level. Weight in a distant band can pull a mark far out, and the centre too.", "The shares of the highest filled and the lowest empty state are means over any states that are degenerate with them. Those within 0.3 eV can differ, since a flatter band nearby can outweigh that state.", "The rest of the states lies in shells that aren't named, such as most elements' outer s, or in no orbital, as between the atoms. Most metals' empty p shells aren't projected on, so their neighbours' counts and shares take in part of that weight.", "The empty d shell of Sr is projected on for the shares, and not for the counts.", "The d shell of Sr is wide enough to take in part of the neighbours' states, so its weight in the filled states can be too high.", "The remaining notes are on the crystal's structure and ground state.", "The gap in r²SCAN is typically 20 to 30% too narrow, by our tests."], "values": {"filled_shells": {"Zr 4d": {"electrons_per_atom": 1.8, "centre_eV": -3.52, "lower_mark_eV": -4.4, "upper_mark_eV": -1.9}, "Ti 3d": {"electrons_per_atom": 2.0, "centre_eV": -3.28, "lower_mark_eV": -4.2, "upper_mark_eV": -1.8}, "O 2p": {"electrons_per_atom": 5.1, "centre_eV": -2.23, "lower_mark_eV": -4.0, "upper_mark_eV": -0.6}}, "shares_within_0.3_eV_of_the_valence_band_top_percent": {"O 2p": 97, "Sr 4d": 2, "the rest": 1}, "shares_within_0.3_eV_of_the_conduction_band_bottom_percent": {"Ti 3d": 87, "Zr 4d": 5, "O 2p": 5, "Sr 4d": 3, "the rest": 1}, "shares_of_the_highest_filled_state_percent": {"O 2p": 99, "the rest": 1}, "shares_of_the_lowest_empty_state_percent": {"Ti 3d": 86, "Zr 4d": 8, "Sr 4d": 5, "O 2p": 1}}, "structure": {"cell": {"a": 3.988, "b": 5.601, "c": 11.208}, "sites": [["Sr", "1a", 0, 0, 0], ["Sr", "1c", 0, 0, 0.5], ["Sr", "2r", 0, 0.5, 0.2606], ["Zr", "1f", 0.5, 0.5, 0], ["Ti", "1h", 0.5, 0.5, 0.5], ["Ti", "2s", 0.5, 0, 0.2549], ["O", "1e", 0, 0.5, 0], ["O", "1g", 0, 0.5, 0.5], ["O", "2q", 0, 0, 0.2584], ["O", "4v", 0.5, 0.2395, 0.1314], ["O", "4v", 0.5, 0.2527, 0.3773]], "relaxed_in": "r²SCAN", "starting_structure": "a calculated one from the Materials Project"}, "ground_state": {"method": "r²SCAN", "program": "our DFT code", "energy_above_hull_meV_per_atom": 26, "magnetic_order": "none"}, "run_times": {"this_property": ["Our DFT code, r²SCAN single point with density of states, 2 runs (20 atoms, 105 k-points, 700-point k-mesh for the density of states): 28 to 31 s each on 16 vCPUs (AMD EPYC).", "Of these, the runs added for the analysis of the shells (methods run: r²SCAN) used 7.5 vCPU-minutes.", "Of these, the runs added for the analysis of the band edges (methods run: r²SCAN) used 8.3 vCPU-minutes.", "A calculation may also rest on runs that weren't added for it."]}}